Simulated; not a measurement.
{"property": "binding energies and charge levels of a defect pair", "host": "monoclinic ZrO₂", "formula": "ZrO2", "space_group": "P2_1/c", "defect": "Sc on a site of Zr next to Ti on a site of Zr", "symbol": "Sc_Zr–Ti_Zr", "method": "The defects' values and the gaps are calculated by DFT, and not measured. The main ones are the hybrid HSE06's, with PBE0's and r²SCAN's beside them where those were obtained. The program is the DFT code, a plane-wave PAW code, at 420 eV, with one mean-value k-point in each supercell. In every functional the cell is held at r²SCAN's lattice, and the host's sites and the distances between them are r²SCAN's. At each charge r²SCAN relaxed many starts in the small cell (sites, bonds made or broken, spins and random moves), and the best of those in the main cell. HSE06 then relaxed the best few at the charges that might be stable, with further starts where a carrier might settle on one atom. PBE0, whose gap is wider, relaxed HSE06's lowest states again. Charged cells have Kumagai and Oba's correction (Phys. Rev. B 89, 195205), by our own code, with the static permittivity. Band edges are the perfect crystal's in the same functional, a hybrid's from a coarse mesh plus r²SCAN's change to a fine one, and they aren't shifted to the measured gap. As a check of the size, r²SCAN's lowest structures were relaxed again in the large cell. There is no spin–orbit coupling, dispersion term or vibrational energy. Each run's spin is collinear and fixed. Open shells with no net spin were tried only on dangling bonds in a covalent crystal, or where some moments had turned over by themselves. Holes on separate anions were mostly tried only with parallel spins, so their net spin is undecided.", "known_error": "Against 60 measured levels of pairs, most of them in Si and none a deep one in an oxide, this method's HSE06 missed by 0.09 eV on average and by at most 0.42, so close levels or spins may be in the wrong order, and 14 of the 60 came out metastable or at or beyond a band's edge. Against 18 measured binding energies HSE06 missed by 0.21 eV on average and by at most 0.74, nearly always binding too strongly. Other functionals' values weren't checked against measurements. Levels in wide-gap oxides and nitrides are probably less sure, since they move with the share of exact exchange. The large cell moved about 95% of r²SCAN's levels and bindings by 0.09 eV or less, though it tends to move a layered host's further. Searching 61 defects again, with three times the random moves, found a lower state in HSE06 for 5 of them, by 0.2 to 0.5 eV, and at 7 of 183 stable charges.", "definitions": "The two parts are nearest neighbours of their kinds of site, and an interstitial lies beside its partner or on an atom beside it. A binding energy is the separate parts' energy less the pair's, so it's positive where they attract. At a fixed charge the parts share it in the cheapest way that their counted states allow, which may leave a hole (h⁺) or an electron (e⁻) to the crystal. At a given Fermi level each has its own stable charge, and electrons come and go at that level. A neutral defect is the lowest of its neutral state and its charged ones with their carriers given to the crystal, at the band's edge or self-trapped. Each charge has the lowest sites, shape and spin that were found for it, so a level may join states on unlike sites. Levels are thermodynamic. Stable charges, structures and unlabelled values are HSE06's. A level at or just beyond an edge is of a localised state, and may lie inside the real gap, above all where HSE06's is too narrow. Another functional's values are for the same charges, from its own valence band, and may lie outside its own gap. They're left out where no such state was obtained in it, or its lowest isn't counted. A state isn't counted if a carrier has over 30% of its weight spread on the far half of the atoms, so shallow, hydrogen-like levels are missing, and such a donor or acceptor shows as charged across the gap. Nor is one in which the host breaks down at an extreme charge, by joining its anions with more holes than the parts bring or by further atoms leaving their sites, though most that have a milder charge's shape do count, as do most pairs with v_O at +2. Such states weren't searched in full. A state's energy is its cell's less the perfect cell's, with its electrons exchanged at the valence band's top and no reservoir for its atoms. Its nearest atoms are in Å from its middle. An atom's moment is the spin in its share of the cell, which can be a neighbour's dangling bond's. A small v is a vacancy.", "notes_with_values_in_HSE06_unless_they_name_another_method": ["Some of these results are doubtful; see the notes after them."], "band_gap_eV": {"HSE06": 5.21, "PBE0": 5.97, "r2SCAN": 4.16}, "binding_energies": {"at_fixed_charge": [{"reaction": "Sc_Zr(+1) + Ti_Zr(+1) → Sc_Zr–Ti_Zr(+2)", "binding_eV": {"HSE06": 0.08, "PBE0": 0.07}}, {"reaction": "Sc_Zr(0) + Ti_Zr(+1) → Sc_Zr–Ti_Zr(+1)", "doubt": "Undecided, since in HSE06 it would move by -0.4 eV with the rearranged states that aren't counted.", "binding_eV": {"HSE06": 0.11, "PBE0": 0.11}}, {"reaction": "Sc_Zr(0) + Ti_Zr(0) → Sc_Zr–Ti_Zr(0)", "binding_eV": {"HSE06": 0.08, "PBE0": 0.08}}, {"reaction": "Sc_Zr(-1) + Ti_Zr(0) → Sc_Zr–Ti_Zr(-1)", "binding_eV": {"HSE06": 0.1, "PBE0": 0.1, "r2SCAN": 0.09, "r2SCAN_in_the_large_cell": 0.09}}, {"reaction": "Sc_Zr(-1) + Ti_Zr(-1) → Sc_Zr–Ti_Zr(-2)", "binding_eV": {"HSE06": -0.16, "PBE0": -0.16, "r2SCAN": -0.16, "r2SCAN_in_the_large_cell": -0.16}}], "by_fermi_level_in_HSE06": [{"fermi_level": "the host's own trapped hole's", "reaction": "Sc_Zr(+1) + Ti_Zr(+2) + e⁻ → Sc_Zr–Ti_Zr(+2)", "doubt": "Undecided, since in HSE06 it would move by -1.2 eV with the rearranged states that aren't counted.", "binding_eV": {"HSE06": 0.03}}, {"fermi_level": "mid-gap", "reaction": "Sc_Zr(-1) + Ti_Zr(0) → Sc_Zr–Ti_Zr(-1)", "binding_eV": {"HSE06": 0.1}}, {"fermi_level": "the conduction band's bottom", "reaction": "Sc_Zr(-1) + Ti_Zr(-2) → Sc_Zr–Ti_Zr(-2) + e⁻", "binding_eV": {"HSE06": -0.26}}], "between_neutral_defects_in_HSE06": {"binding_eV": {"HSE06": 0.08}, "with_their_carriers_in_the_crystal": []}, "further_apart_in_r2SCAN": {"charge": -1, "about": "Some pairings beyond nearest neighbours, on the nearest pair's kinds of site, each relaxed once at its spin, with no search. A negative energy means that it's bound more strongly.", "pairings": [{"sites_apart_Å": 4.56, "energy_above_the_nearest_pair_eV": {"r2SCAN": 0.08}}]}}, "stable_charges_in_HSE06": [2, 1, 0, -1, -2], "charge_transition_levels": [{"transition": "(+2/+1)", "above_valence_band_eV": {"HSE06": 0.32, "PBE0": 0.69}, "below_conduction_band_in_HSE06_eV": 4.89}, {"transition": "(+1/0)", "above_valence_band_eV": {"HSE06": 0.41, "PBE0": 0.8}, "below_conduction_band_in_HSE06_eV": 4.79}, {"transition": "(0/-1)", "above_valence_band_eV": {"HSE06": 0.57, "PBE0": 0.95}, "below_conduction_band_in_HSE06_eV": 4.64}, {"transition": "(-1/-2)", "above_valence_band_eV": {"HSE06": 3.97, "PBE0": 4.35, "r2SCAN": 3.6, "r2SCAN_in_the_large_cell": 3.6}, "below_conduction_band_in_HSE06_eV": 1.23}], "parts_alone": {"Sc_Zr": {"stable_charges_in_HSE06": [1, 0, -1], "charge_transition_levels": [{"transition": "(+1/0)", "above_valence_band_eV": {"HSE06": 0.34, "PBE0": 0.73}, "below_conduction_band_in_HSE06_eV": 4.87}, {"transition": "(0/-1)", "above_valence_band_eV": {"HSE06": 0.58, "PBE0": 0.97, "r2SCAN": 0.08, "r2SCAN_in_the_large_cell": 0.07}, "below_conduction_band_in_HSE06_eV": 4.62}]}, "Ti_Zr": {"stable_charges_in_HSE06": [2, 1, 0, -1, -2], "charge_transition_levels": [{"transition": "(+2/+1)", "above_valence_band_eV": {"HSE06": 0.23, "PBE0": 0.61}, "below_conduction_band_in_HSE06_eV": 4.98}, {"transition": "(+1/0)", "above_valence_band_eV": {"HSE06": 0.39, "PBE0": 0.78, "r2SCAN": -0.24}, "below_conduction_band_in_HSE06_eV": 4.82}, {"transition": "(0/-1)", "above_valence_band_eV": {"HSE06": 3.71, "PBE0": 4.09, "r2SCAN": 3.35, "r2SCAN_in_the_large_cell": 3.35}, "below_conduction_band_in_HSE06_eV": 1.5}, {"transition": "(-1/-2)", "above_valence_band_eV": {"HSE06": 5.11, "PBE0": 5.51, "r2SCAN": 4.25, "r2SCAN_in_the_large_cell": 4.25}, "below_conduction_band_in_HSE06_eV": 0.1}]}}, "states": [{"method": "HSE06", "charge": 2, "stable_for_fermi_levels_eV": [0.0, 0.32], "net_spin_μB": 3, "structure": "One Sc lies on a 7-fold site of Zr, with 7 O at 2.10 to 2.27 Å. One Ti lies on a 7-fold site of Zr, with 7 O at 1.90 to 2.11 Å. Those two atoms are 4.14 Å apart. Its largest moments, in μB, are 0.82 on O, 0.79 on O, 0.69 on O and 0.47 on O.", "energy_eV": {"HSE06": 3741.079}, "of_which_Kumagai_Oba_correction_eV": 0.049, "nearest_atoms": ["Sc 1.63 -1.26 -0.22", "Ti -1.63 1.26 0.22", "O -0.19 0.10 -0.23", "O -2.96 0.15 1.15", "O -2.12 2.64 -1.13", "O 0.12 2.36 0.48", "O -2.49 2.73 1.42", "O -0.62 0.50 1.90", "O 2.23 0.17 1.21", "O -2.47 0.17 -1.38", "O 0.65 -2.05 -1.93", "O 3.08 -2.47 -1.20", "O 2.63 0.21 -1.44", "O 0.17 -2.69 0.58", "O 2.60 -2.44 1.44"], "next_state_found": {"method": "HSE06", "higher_by_eV": {"HSE06": 0.0}, "net_spin_μB": 1, "structure": "One Sc lies on a 7-fold site of Zr, with 7 O at 2.10 to 2.27 Å. One Ti lies on a 7-fold site of Zr, with 7 O at 1.90 to 2.11 Å. Those two atoms are 4.14 Å apart. Its largest moments, in μB, are -0.81 on O, 0.79 on O, 0.68 on O and 0.47 on O. With opposed moments it may be a broken-symmetry stand-in, in which case the true spin state and the gaps to other spins may differ."}}, {"method": "HSE06", "charge": 1, "stable_for_fermi_levels_eV": [0.32, 0.41], "net_spin_μB": 2, "structure": "One Sc lies on a 7-fold site of Zr, with 7 O at 2.11 to 2.33 Å. One Ti lies on a 7-fold site of Zr, with 7 O at 1.82 to 2.32 Å. Those two atoms are 3.90 Å apart. Its largest moments, in μB, are 0.83 on O, 0.82 on O and 0.11 on O.", "energy_eV": {"HSE06": 3741.395}, "of_which_Kumagai_Oba_correction_eV": -0.048, "nearest_atoms": ["Sc 1.54 -1.18 -0.22", "Ti -1.54 1.18 0.22", "O -0.29 0.05 -0.46", "O -2.98 0.20 1.16", "O -2.12 2.66 -1.09", "O 0.12 2.38 0.48", "O -0.73 0.65 2.06", "O 0.62 -2.02 -1.93", "O 2.15 0.23 1.23", "O -2.59 0.21 -1.38", "O 2.59 0.28 -1.41", "O 3.04 -2.41 -1.16", "O 0.15 -2.65 0.62", "O -2.55 2.85 1.47", "O 2.57 -2.38 1.48"], "next_state_found": {"method": "HSE06", "higher_by_eV": {"HSE06": 0.18}, "net_spin_μB": 2, "structure": "One Sc lies on a 7-fold site of Zr, with 7 O at 2.12 to 2.30 Å. One Ti lies on a 7-fold site of Zr, with 7 O at 1.84 to 2.29 Å. Those two atoms are 3.89 Å apart. Its largest moments, in μB, are 0.83 on O, 0.77 on O and 0.17 on O."}}, {"method": "HSE06", "charge": 0, "stable_for_fermi_levels_eV": [0.41, 0.57], "net_spin_μB": 1, "structure": "One Sc lies on a 7-fold site of Zr, with 7 O at 2.12 to 2.34 Å. One Ti lies on a 7-fold site of Zr, with 7 O at 1.81 to 2.44 Å. Those two atoms are 3.78 Å apart. Its largest moments, in μB, are 0.82 on O.", "energy_eV": {"HSE06": 3741.81}, "of_which_Kumagai_Oba_correction_eV": 0, "nearest_atoms": ["Sc 1.42 -1.22 -0.26", "Ti -1.42 1.22 0.26", "O -0.42 -0.09 -0.49", "O 0.08 2.37 0.52", "O -0.81 0.62 2.05", "O 0.52 -2.06 -1.98", "O 2.05 0.18 1.20", "O -2.20 2.64 -1.11", "O -3.05 0.18 1.15", "O 2.48 0.24 -1.45", "O 2.93 -2.45 -1.20", "O 0.05 -2.71 0.58", "O 2.46 -2.42 1.45", "O -2.68 2.86 1.48", "O -2.74 0.14 -1.48"], "next_state_found": {"method": "HSE06", "higher_by_eV": {"HSE06": 0.04}, "net_spin_μB": 1, "structure": "One Sc lies on a 7-fold site of Zr, with 7 O at 2.06 to 2.28 Å. One Ti lies on a 7-fold site of Zr, with 7 O at 1.85 to 2.55 Å. Those two atoms are 4.17 Å apart. Its largest moments, in μB, are 0.87 on O."}}, {"method": "HSE06", "charge": -1, "stable_for_fermi_levels_eV": [0.57, 3.97], "net_spin_μB": 0, "structure": "One Sc lies on a 7-fold site of Zr, with 7 O at 2.07 to 2.31 Å. One Ti lies on a 7-fold site of Zr, with 7 O at 1.80 to 2.42 Å. Those two atoms are 3.79 Å apart.", "energy_eV": {"HSE06": 3742.376}, "of_which_Kumagai_Oba_correction_eV": 0.195, "nearest_atoms": ["Sc 1.39 -1.27 -0.23", "Ti -1.39 1.27 0.23", "O -0.39 -0.05 -0.50", "O 0.12 2.42 0.50", "O -0.76 0.69 2.04", "O 0.19 -2.77 0.54", "O -3.00 0.27 1.13", "O -2.16 2.72 -1.12", "O 0.60 -1.94 -2.09", "O 2.08 0.22 1.20", "O 2.97 -2.40 -1.21", "O 2.53 0.31 -1.46", "O 2.56 -2.35 1.45", "O -2.68 0.23 -1.48", "O -2.64 2.94 1.47"], "next_state_found": {"method": "HSE06", "higher_by_eV": {"HSE06": 0.03}, "net_spin_μB": 0, "structure": "One Sc lies on a 7-fold site of Zr, with 7 O at 2.06 to 2.32 Å. One Ti lies on a 7-fold site of Zr, with 7 O at 1.84 to 2.52 Å. Those two atoms are 3.14 Å apart."}}, {"method": "HSE06", "charge": -2, "stable_for_fermi_levels_eV": [3.97, 5.21], "net_spin_μB": 1, "structure": "One Sc lies on a 7-fold site of Zr, with 7 O at 2.06 to 2.38 Å. One Ti lies on a 7-fold site of Zr, with 7 O at 1.97 to 2.38 Å. Those two atoms are 3.82 Å apart. Its largest moments, in μB, are 0.90 on Ti.", "energy_eV": {"HSE06": 3746.349}, "of_which_Kumagai_Oba_correction_eV": 0.547, "nearest_atoms": ["Sc 1.40 -1.28 -0.25", "Ti -1.40 1.28 0.25", "O -0.33 -0.18 -0.53", "O 0.23 2.45 0.52", "O 0.26 -2.83 0.52", "O -0.68 0.63 2.10", "O 0.67 -1.99 -2.13", "O -3.01 0.19 1.19", "O 2.15 0.19 1.19", "O -2.11 2.80 -1.22", "O 3.04 -2.43 -1.22", "O 2.59 0.28 -1.46", "O -2.57 2.89 1.44", "O 2.62 -2.39 1.46", "O -2.65 0.22 -1.48"]}, {"method": "HSE06", "charge": -3, "stable_for_fermi_levels_eV": null, "net_spin_μB": 2, "structure": "One Sc lies on a 7-fold site of Zr, with 7 O at 2.08 to 2.34 Å. One Ti lies on a 7-fold site of Zr, with 7 O at 2.15 to 2.35 Å. Those two atoms are 4.04 Å apart. Its largest moments, in μB, are 1.57 on Ti.", "energy_eV": {"HSE06": 3751.599}, "of_which_Kumagai_Oba_correction_eV": 1.046}], "search": {"charges_tried": [-5, -4, -3, -2, -1, 0, 1, 2], "r2SCAN_relaxations_in_the_small_cell": 477, "r2SCAN_relaxations_in_the_main_cell": 55, "HSE06_relaxations": 32}, "host_crystal": {"lattice": "relaxed in r²SCAN", "primitive_cell_Å": ["5.1540 0.0000 -0.0098", "0.0000 5.2256 0.0000", "-0.8618 0.0000 5.2606"], "atoms_Å": ["Zr 0.9036 0.2201 1.5249", "Zr 3.3885 5.0055 3.7259", "Zr 3.8195 2.8328 1.0956", "Zr 0.4727 2.3927 4.1552", "O -0.1904 3.8812 2.7459", "O 4.4826 1.3444 2.5049", "O 4.0516 1.2684 5.1352", "O 0.2405 3.9572 0.1156", "O 1.6574 0.8734 3.4432", "O 2.6348 4.3522 1.8076", "O 2.2039 3.4861 4.4379", "O 2.0883 1.7394 0.8129"], "static_permittivity_in_r2SCAN_xx_yy_zz": [22.5, 21.0, 16.8], "supercells": {"small": {"atoms": 72, "nearest_image_Å": 9.6}, "main": {"atoms": 144, "nearest_image_Å": 12.5, "matrix": [[-1, -2, -1], [1, -2, 1], [-2, 1, 1]], "k_point": [0.23, -0.23, 0.208]}, "large": {"atoms": 288, "nearest_image_Å": 16}}}, "notes_on_the_results": {"notes_with_values_in_HSE06_unless_they_name_another_method": ["Sc_Zr–Ti_Zr(+2) has another spin within 0.1 eV, so its spin is undecided.", "Sc_Zr–Ti_Zr(+1) has a state in which atoms of the host have joined or left their sites to take the further holes, which isn't counted. It would lie under the less positive charges for a Fermi level below 0.78 eV. The state that is given lies 0.58 eV above it.", "Sc_Zr–Ti_Zr(+2) has a state in which atoms of the host have joined or left their sites to take the further holes, which isn't counted. It would lie under the less positive charges for a Fermi level below 0.81 eV. The state that is given lies 1.13 eV above it.", "Sc_Zr(+1) has a state in which atoms of the host have joined or left their sites to take the further holes, which isn't counted. It would lie under the less positive charges for a Fermi level below 1.00 eV. The state that is given lies 1.08 eV above it.", "Sc_Zr(+2) has a state in which atoms of the host have joined or left their sites to take the further holes, which isn't counted. It would lie under the less positive charges for a Fermi level below 0.79 eV.", "Ti_Zr(+2) has a state in which atoms of the host have joined or left their sites to take the further holes, which isn't counted. It would lie under the less positive charges for a Fermi level below 0.83 eV. The state that is given lies 1.04 eV above it.", "Ti_Zr(+3) has a state in which atoms of the host have joined or left their sites to take the further holes, which isn't counted. It would lie under the less positive charges for a Fermi level below 0.62 eV.", "In HSE06 the host traps a hole by itself, 0.17 eV from the band's edge, so a further one that a defect holds no more than 0.05 eV deeper isn't counted."]}, "run_times": ["search of many r²SCAN relaxations, four at a time, in the small cell, 10 runs (72 atoms): 722 to 2,015 s each on 16 vCPUs (AMD EPYC).", "r²SCAN relaxation, in the main cell, 57 runs: 39 to 432 s each on 8 vCPUs (AMD EPYC).", "HSE06 band edges, in the primitive cell (12 atoms): 15 s on 32 vCPUs (AMD EPYC).", "r²SCAN band edges, in the primitive cell, 2 runs (12 atoms): 4 to 33 s each on 32 vCPUs (AMD EPYC).", "HSE06 relaxation, in the main cell, 33 runs: 6 to 28 s each on one H100.", "r²SCAN relaxation, in the large cell, 7 runs: 4 to 24 s each on one H100.", "PBE0 relaxation, in the main cell, 7 runs: 5 to 13 s each on one H100.", "PBE0 band edges, in the primitive cell (12 atoms): 13 s on 32 vCPUs (AMD EPYC)."]}